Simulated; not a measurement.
{"formula": "Zn4Te3Se", "space_group": "P-43m", "property": "point defect", "of": {"defect": "N on Se's site"}, "method": {"name": "r²SCAN+rVV10 supercell at one k-point, searched from several starting structures in PBEsol, corrected for its size, and set against HSE06's band edges", "program": "VASP 6.6.1, with our DFT code for the band edges and the permittivity, and pydefect 0.10.1 for the correction", "known_error": "Twenty-four acceptors' levels were 0.26 eV from measured ones on average, and mostly too deep; formation energies were 0.5 eV off for Schottky and Frenkel pairs, nearly all in halides, and a like calculation of neutral oxygen vacancies was 0.8 eV off."}, "notes": ["Charges from +3 to −1 were calculated, in a supercell of 48 atoms whose images lie 10.3 Å apart. There, at one mean-value k-point, away from Γ, VASP relaxed 13 defect structures with PBEsol, and then, with r²SCAN+rVV10, the best at each charge that the defect held. A relaxation stops, often at its first step in the second functional, once it is predicted to gain under 4 meV more in the first or 8 meV in the second, and that gain is counted. One that runs out of steps may have up to 50 meV left. The size correction (after Kumagai and Oba) uses a static permittivity of 10.2.", "N₂ is taken as no richer than at 1000 K and 1 bar, and all else is at 0 K.", "Only the nearest neighbours are listed, so longer bonds may be left out.", "The remaining notes are on the crystal's structure and ground state.", "The gap in r²SCAN+rVV10 is typically 20 to 30% too narrow, by our tests.", "With spin–orbit coupling a gap in r²SCAN+rVV10 is usually too narrow, so it needn't be nearer the real one than the gap without."], "caution": "Some of these results are doubtful; see the notes after them.", "values": {"host_band_gap_eV": 2.08, "stable_charges": [0, -1], "transition_levels": [{"charges": "0/-1", "above_valence_band_eV": 0.08, "below_conduction_band_eV": 2.0, "kind": "shallow acceptor"}], "formation_energy_with_fermi_level_at_valence_band_top_eV": {"0": 2.52, "-1": 2.6}, "formation_energy_with_fermi_level_in_mid_gap_eV": 1.56, "growth_for_these_energies": {"favours_the_defect": "most", "chemical_potentials_from_elements_at_0_K_eV": {"N": -1.03, "Se": -1.66}, "in_equilibrium_with": ["the phases into which the crystal would decompose, in its place", "N₂ gas at 1000 K and 1 bar", "elemental Zn", "solid ZnTe from the Materials Project"]}}, "structure": {"cell": {"a": 5.974}, "sites": [["Zn", "4e", 0.2406, 0.2406, 0.2406], ["Te", "3c", 0, 0.5, 0.5], ["Se", "1a", 0, 0, 0]], "relaxed_in": "r²SCAN+rVV10", "starting_structure": "an ordered model of a disordered alloy, made by putting other elements into a structure from the Materials Project or the Crystallography Open Database and relaxing it with the learned potential PET-OMat"}, "ground_state": {"method": "r²SCAN+rVV10", "program": "our DFT code", "energy_above_hull_meV_per_atom": 18, "magnetic_order": "none"}, "notes_on_the_results": {"notes": ["Aligned by the mean electrostatic potential, HSE06's valence-band top lies 0.27 eV below r²SCAN+rVV10's, and its conduction-band bottom 0.24 eV above r²SCAN+rVV10's, whose gap is 1.58 eV with the supercell's settings. These values leave out spin–orbit coupling, which narrows the ground state's gap by 0.24 eV. Unless it is said below, a deep level stays put while those edges move, so its depth changes by that edge's shift.", "The level (0/−1) is shallow: no deeper state of its hole was found by a search that began in PBEsol, and a hydrogen-like model with a calculated band mass of 0.61 free-electron masses binds it by roughly 0.08 eV.", "At a charge of −1, it has 4 Zn at 1.98 Å, where Se had 4 Zn at 2.49 Å.", "These energies put the crystal 18 meV per atom above its competing phases of other formulas, which is within the functional's error, so it is taken as level with them, which narrows the chemical potentials' range or fixes them.", "At a charge of +3 and +1 at least one starting structure didn't settle, or rearranged the whole cell, and is left out.", "With the Fermi level at the valence-band top, the formation energy is 5.09 eV at a charge of +3, 4.08 eV at +2 and 3.35 eV at +1. By these runs those charges are never stable, and in a larger cell the defect may not keep them."]}, "run_times": {"this_property": ["Our DFT code, r²SCAN single point, 2 runs (8 atoms): 5 s (54 k-points) and 8 s (256 k-points) on 4 vCPUs (AMD EPYC 9R45).", "Our DFT code, r²SCAN single point with band energies, 3 runs (8 atoms): from 6 s (5×5×5 k-mesh, bands at 4 k-points) to 14 s (54 k-points, bands at 19 k-points) on 4 vCPUs, summing to 33 s.", "Our DFT code, HSE06 single point with band energies (8 atoms, 54 k-points, bands at 1 k-point): 15 s on 16 vCPUs (AMD EPYC).", "Our DFT code, r²SCAN DFPT Γ-point phonons, permittivity and Born charges with their ground state (8 atoms, 5×5×5 k-mesh, 5×5×5 k-mesh for the density and further k-points of its own for the field's response): 30 s on 16 vCPUs (AMD EPYC).", "pydefect, finite-size charge corrections, 15 runs: 2 to 3 s each on 4 vCPUs (Intel Xeon), summing to 31 s.", "Its runs, timed or not, include those on the perfect crystal, and any on an element, but not those behind its hull of competing phases."]}}